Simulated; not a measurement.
{"film": "amorphous In–Ga–Sn–Zn oxide (In:Ga:Sn:Zn = 2:1:1:2)", "defect": "an oxygen vacancy", "series": "Oxygen vacancies in amorphous In–Ga–Sn–Zn oxide (In:Ga:Sn:Zn = 2:1:1:2), from site to site", "method": "Plane-wave PAW DFT in our DFT code, at the one k-point (¼, ¼, ¼) and at the film's own fixed lattice. r²SCAN found the structures, with the middle of a smooth cutoff at 330 eV in the searches and then at 540 eV. HSE06, DD-PBE0 and HISS are single points at those structures, at 510 eV. DD-PBE0 has 1/ε∞ = 0.259 of exact exchange, by the film's calculated ε∞, and HISS is a double range-separated hybrid. An even number of electrons was relaxed without spin, and then tested for a lower magnetic state in r²SCAN, but in the hybrids only at saddles with a narrow gap. \"HSE06, relaxed\" is no single point, but has each structure converged again in HSE06. At each charge DFT relaxed starting structures about the site, and for a full shell that stayed there a learned potential proposed more. The lowest form at the site was taken, which needn't be the lowest in the cell. Where hops were searched, it then settled, step by step, into any lower minimum that it reaches with its electrons kept, either over less than 0.2 eV or, if that minimum is no hop away, by a way no higher than its lowest hop. Values are for the settled form unless they say otherwise. A vacancy lies at that O site of the perfect film which is left over when all O are matched to those by the least movement, so it can move while trapped electrons stay on some of the same metals. An ionised one often settles at another site, and its main level then includes that move. Annealing, which wasn't done, would let an ionised one find lower sites and the glass close up further about it, and so raise its levels. Where no other start held two electrons, some moved metals or an O by 1 to 3 Å to make room for them, and how fast such a form arises is unknown. A formation energy has the Fermi level at the conduction edge, counts O from ½O₂ and H from ½H₂ at rest, and has Kumagai and Oba's correction for a charge's images. A level (q/q′) is the Fermi level at which those charges tie. Levels are counted from the same method's conduction edge in the perfect cell, with its atoms at rest, so a negative one is in the gap and a positive one in the band. That edge is at Γ, from a 2×2×2 mesh. Electrons that spread over more than a quarter of the atoms are the band's, and give no value. Atoms' shares and charges, lengths and harmonic wavenumbers are r²SCAN's. A free energy adds the ideal gas and three modes for each atom that comes or goes, and no other change in the film's vibrations or edges. To see whether the glass itself had relaxed, each full shell's form was undone, with any missing O put back in the best of up to 25 holes. A form one hop away wasn't, and may include such a gain. It's the end of one of the lowest few hops, and others may end lower. A metal counts as bonded to O and to H within 2.65 and 2.45 Å for In, 2.35 and 2.2 Å for Ga, 2.6 and 2.35 Å for Sn and 2.5 and 2.25 Å for Zn. A bond to O is broken or made if it passes that by 0.15 Å on both sides. Coordinates are in Å from the O, the vacant site, the H or the middle of two H.", "film's_making": "The film is modelled by 6 cubic and periodic cells of 145 atoms, with no surface and no hydrogen of their own. They're fully oxidised (In at +3, Ga at +3, Sn at +4, Zn at +2), so no cation dopes them, and they have no carriers. A learned potential cooled each from a melt, at 30 K/ps from 1,900 to 700 K, at no pressure. Its cations began mixed at random, and cells so small can't show whether they would separate. 1 more of this film's cells was dropped for beginning to crystallise. r²SCAN relaxed the cells to zero pressure, though a cube keeps a shear stress, mostly of 1 to 2 GPa, and aged them: it put a vacancy (neutral, and +2) or a proton at each O, or a hydride beside each metal atom, relaxed, undid that and relaxed again, and kept forms that were over 0.04 eV lower with no O–O or metal–metal bond. A wider search can still find lower ones. A sputtered or ALD film isn't made so, and its structure may differ.", "known_errors": "A random sample of defects was repeated, across some tens of amorphous oxides of In or Sn with various other cations. At the same structures, 34 r²SCAN levels differed in VASP by 0.03 eV, and 70 formation energies by 0.05 (root mean squares; 2 and 4% of the gap). From each method's conduction edge, 136 levels lay on average 0.53 eV higher in r²SCAN than in the RPA with G₀W₀'s edge, and 0.38 higher in HSE06 (20 and 14% of G₀W₀'s gap). DD-PBE0's and HISS's differed from the RPA's by 2 and 4% of it (root mean squares), though their gaps are 19 and 23% wider. None of those was a one-electron level, or that of a hydroxyl's own search. The following tests are of the same methods in amorphous In–Ga–Zn oxides, and not in this film. At 34 sites r²SCAN's search was repeated with twice the effort and another seed. Of their 60 forms, 49 kept their energy within 0.05 eV. Seven came out lower, by up to 0.4 eV (about 30% of r²SCAN's gap), and four higher, by up to 0.75. Forms in five compositions were relaxed again in cells eight times as large, in r²SCAN at the lower cutoff and with no new search. Some bare vacancies then gave their electrons to the band, and fell by 0.4 to 1.5 eV (30% of r²SCAN's gap or more), so the small cell can hold forms that a film wouldn't. They were all three neutral ones whose filled level lay within 0.3 eV of the conduction edge, three of 13 from there to 0.7, and seven of nine at +1 within 0.6, but none of 13 deeper forms. With electrons kept at the defect, 39 levels moved by 0.05 eV (root mean square; 4% of that gap), and 81 formation energies by 0.06, but 20 others, in which more than five atoms move over 0.5 Å, by 0.18 (15%). Where the ionised vacancy barely stays at its site, how far it settles depends on the search. ", "lab_check": "Nothing that this method gives for defects in this film has been checked against measurements. Against six measured amorphous oxides with Sn or Mg, HSE06's gaps were on average 31% too narrow, and HISS's and DD-PBE0's 12 and 15% off (root mean squares). What follows is of the same method in oxides of In, Ga and Zn alone. We found no measured thermodynamic level or formation energy of this defect in an amorphous film, so those and their trends with composition are unchecked. In crystalline ZnO, each method makes the vacancy deep, with no stable +1 charge, as is observed. Its filled level's depth there was 32% (1.0 eV) less than its absorption peak's energy in HSE06, which misses our bar of 0.8 eV, and 9 to 11% less in DD-PBE0 and HISS. With no bar set, 53 neutral vacancies' filled levels in amorphous InGaZnO₄ were compared with the mean optical depths of states in two sorts of transistor, which were put down to vacancies only by comparison with DFT. On average HSE06's were 17 and 31% too shallow, DD-PBE0's 36 and 13% too deep, and HISS's within 15%. HSE06's gap of amorphous InGaZnO₄ is 21% under measured ones, and DD-PBE0's and HISS's are 8 to 9% over.", "cell": {"atoms": "In20 Ga10 Sn10 Zn20 O85", "side_Å": 12.12, "film's_density_g/cm³": 6.36}, "site": "cell 5, site 68 (InGaSn), an O that was chosen at random, apart from its cell's others", "that_O_in_the_perfect_film": {"its_metals_(and_how_many_O_each_has)": "Ga at 1.81 Å (4 O), Sn at 1.98 Å (6 O), In at 2.15 Å (6 O)", "Bader_charge_e": -1.32, "electron's_potential_energy_over_the_mean_at_O_eV": 0.03, "atoms_within_3.5_Å_xyz": "O 0.00 0.00 0.00; Ga -0.52 1.72 -0.24; Sn -0.61 -1.72 -0.77; In 0.13 -0.02 2.15; O -0.24 2.13 1.53; O 2.09 1.64 -0.15; O 1.38 -1.79 -1.42; O -0.73 -2.19 1.34; In 2.63 -0.56 -0.02; O -1.26 -0.46 -2.55; O 1.90 -1.14 1.85; O -2.43 1.58 -0.39; O -0.27 2.52 -1.85; O -2.66 -1.64 -0.49; O -1.90 0.01 2.61"}, "cell's_gap_eV": {"r²SCAN": 1.31, "HSE06": 2.38, "DD-PBE0": 3.16, "HISS": 3.33, "HSE06, relaxed": 2.43}, "calculated_static_permittivity_in_the_correction": 14.9, "charges": [{"charge": "+2", "starting_structures": "28, of which 1 went to another place or bonding", "film's_change": {"furthest_move": "O by 1.18 Å", "move_over_0.5_Å": "3 O, 1 In, 1 Zn and 1 Sn", "bonds_broken": "2 In–O, 1 Sn–O and 4 Zn–O", "bonds_made": "2 In–O, 2 Ga–O and 3 Zn–O"}, "atoms_within_3.5_Å_xyz": "Ga -0.20 1.44 -0.45; O -0.76 0.14 -1.65; Sn -0.60 -1.76 -1.01; O -0.07 1.72 1.35; O -0.80 -1.84 1.06; In 0.15 -0.06 2.36; O 1.93 1.49 -0.29; O 1.41 -1.62 -1.31; O 1.86 -1.06 1.78; In 2.84 -0.55 -0.02; O -2.35 1.69 -0.19; O -0.22 2.76 -1.68; O -1.86 -0.13 2.88; O -2.61 -1.72 -1.45; Zn 0.92 -2.82 1.81", "formation_energy_eV": {"r²SCAN": 2.59, "HSE06": 2.61, "DD-PBE0": 3.31, "HISS": 3.58, "HSE06, relaxed": 2.69}, "of_which_the_images'_correction_in_r²SCAN_eV": 0.37, "a_lower_form_one_hop_away": {"hop": "the vacancy moves", "barrier_in_r²SCAN_eV": 0.73, "formation_energy_eV": {"r²SCAN": 2.12, "HSE06": 2.15, "DD-PBE0": 2.85, "HISS": 3.17, "HSE06, relaxed": 2.22}}}, {"charge": "+1", "starting_structures": "4, of which 1 gave electrons to the conduction band", "trapped_electrons": {"of_the_highest_filled_level": "Ga with 4 O has 21% (and gains 0.38 e), Sn with 5 O has 12% (and gains 0.29 e)", "closest_of_those_metals": "Ga–Sn at 3.17 Å, against 3.49 in the perfect film"}, "film's_change": {"furthest_move": "Zn by 0.74 Å", "move_over_0.5_Å": "1 Zn", "bonds_broken": "1 Sn–O and 1 Zn–O", "bonds_made": "1 Zn–O"}, "trapped_electrons'_Kohn–Sham_level_eV": {"r²SCAN": -0.45, "HSE06": -0.96, "DD-PBE0": -1.68, "HISS": -1.55, "HSE06, relaxed": -1.04}, "formation_energy_eV": {"r²SCAN": 3.34, "HSE06": 3.35, "DD-PBE0": 3.74, "HISS": 4.24, "HSE06, relaxed": 3.4}, "of_which_the_images'_correction_in_r²SCAN_eV": 0.11}, {"charge": "0", "starting_structures": "34, of which 9 gave electrons to the conduction band", "trapped_electrons": {"of_the_highest_filled_level": "Ga with 3 O has 18% (and gains 0.58 e), Sn with 5 O has 14% (and gains 0.60 e)", "closest_of_those_metals": "Ga–Sn at 2.75 Å, against 3.49 in the perfect film"}, "film's_change": {"furthest_move": "Ga by 0.44 Å"}, "atoms_within_3.5_Å_xyz": "Ga -0.40 1.31 -0.32; Sn -0.56 -1.39 -0.81; In 0.14 -0.04 2.26; O -0.17 1.92 1.43; O -0.63 -1.97 1.37; O 1.99 1.53 -0.22; O 1.44 -1.60 -1.42; O 1.93 -1.04 1.81; O -2.40 1.50 -0.40; In 2.81 -0.55 -0.01; O -1.29 -0.39 -2.69; O -0.30 2.49 -1.76; O -2.64 -1.61 -0.47; O -1.92 0.04 2.64", "trapped_electrons'_Kohn–Sham_level_eV": {"r²SCAN": -0.66, "HSE06": -1.27, "DD-PBE0": -2.0, "HISS": -1.87, "HSE06, relaxed": -1.38}, "formation_energy_eV": {"r²SCAN": 3.18, "HSE06": 2.94, "DD-PBE0": 2.98, "HISS": 3.41, "HSE06, relaxed": 2.95}}], "level_(+2/0)_from_the_conduction_edge_eV": {"r²SCAN": 0.3, "HSE06": 0.17, "DD-PBE0": -0.16, "HISS": -0.08, "HSE06, relaxed": 0.13}, "that_level_with_the_lower_forms_one_hop_away_eV": {"r²SCAN": 0.53, "HSE06": 0.4, "DD-PBE0": 0.06, "HISS": 0.12, "HSE06, relaxed": 0.36}, "stable_charge_at_the_conduction_edge,_before_any_hop": {"r²SCAN": "+2", "HSE06": "+2", "DD-PBE0": "0", "HISS": "0", "HSE06, relaxed": "+2"}, "those_methods_agree_on_it": false, "levels_with_every_charge_at_the_chosen_site_eV": {"(+2/+1)": {"r²SCAN": 0.76, "HSE06": 0.75, "DD-PBE0": 0.43, "HISS": 0.66, "HSE06, relaxed": 0.71}, "(+1/0)": {"r²SCAN": -0.16, "HSE06": -0.41, "DD-PBE0": -0.76, "HISS": -0.82, "HSE06, relaxed": -0.45}}, "correlation_energy_U_there,_the_second_electron's_level_less_the_first's_eV": {"r²SCAN": -0.92, "HSE06": -1.16, "DD-PBE0": -1.19, "HISS": -1.48, "HSE06, relaxed": -1.16}, "notes": ["At charge +1, in r²SCAN, the highest filled level lies over the conduction edge or within 0.6 eV of it, so in a larger cell the band may take its electrons.", "At charge +1, the program warns of unconfirmed_state in HSE06, DD-PBE0, HISS and relaxed HSE06.", "In DD-PBE0 and HISS, the other charge is the stable one after that hop."], "note_on_the_runs": "A run of rough relaxations has up to four, with the time of all and the steps of the longest.", "run_times": ["rough r²SCAN relaxations of a search, in our DFT code, 29 runs (144 to 145 atoms): 60 to 1,608 s each on 4 vCPUs (AMD EPYC, Intel Xeon).", "relaxations with a learned potential, and not DFT, 2 runs (144 atoms): 6 s each on one shared H100.", "r²SCAN relaxation and single point, in our DFT code, 5 runs (144 to 145 atoms): 110 to 491 s each on 8 vCPUs (AMD EPYC, Intel Xeon).", "single points in HSE06, DD-PBE0, HISS, with the search for lower states, in our DFT code, 2 runs (144 atoms): 594 to 1,205 s each on 16 vCPUs (AMD EPYC, AMD EPYC 9755).", "HSE06 relaxation and single point, in our DFT code, 2 runs (144 atoms): 327 to 535 s each on 16 vCPUs (AMD EPYC, AMD EPYC 9755).", "single points in HSE06, DD-PBE0, HISS, with the search for lower states, in our DFT code, 2 runs (144 to 145 atoms): 49 to 120 s each on one H100.", "HSE06 relaxation and single point, in our DFT code, 2 runs (144 to 145 atoms): 24 to 64 s each on one H100.", "the molecule O₂ in each method, in our DFT code (2 atoms): 82 s on one H200.", "r²SCAN force constants by finite differences, in our DFT code (145 atoms): 345 s on 8 vCPUs (Intel Xeon).", "single points in r²SCAN, HSE06, DD-PBE0, HISS, with the search for lower states, in our DFT code (145 atoms): 97 s on one H100.", "single points in HSE06, with the search for lower states, in our DFT code (145 atoms): 36 s on one H100."]}